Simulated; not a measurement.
{"material": "amorphous La₆₁Nb₃₉ oxide", "nominal_atomic_percent": {"La": 21.11, "Nb": 13.49, "O": 65.4}, "how_its_cells_were_made": "The learned potential PET-MAD-S 1.6 cooled 6 melts of about 99 atoms (starting temperature 3700 to 4400 K) at 81 to 97 K/ps, with its pressure corrected to DFT's, to 45% of their starting temperature, and then to 300 K in a few ps. VASP, in r²SCAN+rVV10 without spin, then relaxed each glass's atoms and volume at 0 K. Springs kept the hot anions from pairing. So fast a quench leaves more disorder than a real glass has, and the composition may really crystallise or unmix.", "cell": "Number 5 of 6. One cell's values scatter about the glass's.", "atoms_in_the_cell": {"La": 21, "Nb": 13, "O": 64}, "structure": {"method": "A learned potential's quench, last relaxed in r²SCAN+rVV10 by our DFT code.", "cubic_cell_side_angstrom": 11.429, "positions_angstrom": {"La": [[8.79, 10.14, 1.56], [11.16, 5.41, 0.22], [7.67, 7.12, 11.08], [3.58, 6.75, 5.55], [5.78, 4.36, 7.8], [11.04, 2.11, 2.87], [2.66, 0.26, 0.81], [7.38, 2.31, 3.62], [1.34, 1.03, 5.98], [2.97, 7.09, 1.55], [5.35, 4.2, 1.16], [6.45, 8.25, 7.56], [9.23, 11.19, 5.06], [3.53, 7.15, 9.48], [1.05, 9.59, 3.48], [9.44, 2.66, 7.19], [0.31, 8.6, 6.95], [9.24, 10.57, 8.88], [3.79, 1.25, 9.1], [0.59, 5.52, 4.04], [4.63, 10.68, 4.33]], "Nb": [[8.71, 5.52, 2.7], [0.26, 8.76, 11.02], [5.52, 9.66, 10.53], [8.71, 7.92, 4.79], [3.5, 3.38, 4.37], [8.12, 3.74, 10.76], [6.39, 1.11, 6.73], [6.1, 7.84, 2.96], [3.4, 9.87, 7.2], [11.04, 1.42, 10.74], [0.62, 4.77, 7.77], [9.33, 6.4, 8.14], [2.51, 3.71, 10.8]], "O": [[6.78, 10.17, 9.15], [4.83, 2.88, 3.1], [8.09, 0.53, 7.23], [4.69, 8.92, 6.01], [4.64, 11.32, 10.88], [6.96, 9.36, 0.32], [11.31, 6.67, 8.35], [4.29, 9.45, 8.83], [8.72, 5.29, 0.77], [7.27, 2.81, 0.72], [10.02, 8.16, 0.17], [3.48, 3.62, 9.07], [4.28, 8.09, 3.41], [8.0, 2.99, 9.11], [2.33, 11.31, 7.88], [3.5, 1.66, 5.22], [9.96, 11.2, 11.09], [10.65, 10.66, 6.8], [0.4, 0.94, 1.09], [6.95, 2.84, 6.11], [4.31, 4.32, 5.75], [5.67, 2.04, 8.22], [1.71, 5.44, 6.48], [3.06, 5.26, 3.52], [2.97, 10.86, 2.8], [8.72, 8.06, 8.87], [0.12, 9.53, 9.36], [3.76, 2.52, 0.17], [0.51, 2.95, 7.3], [5.86, 7.71, 9.84], [6.58, 4.87, 10.53], [1.49, 3.09, 4.2], [5.68, 6.66, 1.51], [8.18, 7.42, 2.41], [9.71, 7.51, 6.35], [0.76, 6.67, 2.06], [6.58, 0.53, 4.84], [3.99, 8.66, 11.4], [2.52, 8.17, 7.5], [1.35, 7.28, 10.84], [9.25, 5.41, 9.78], [6.59, 9.62, 2.99], [10.39, 1.25, 8.98], [1.15, 9.67, 0.96], [1.49, 1.74, 10.28], [7.92, 9.27, 5.83], [0.11, 0.16, 4.15], [1.27, 7.68, 4.82], [10.22, 4.84, 7.08], [9.57, 6.17, 4.28], [1.05, 4.64, 9.65], [6.81, 7.18, 4.61], [7.19, 4.6, 3.1], [10.27, 4.39, 2.59], [2.34, 10.22, 5.52], [7.62, 5.95, 7.47], [8.86, 0.65, 2.69], [4.87, 11.33, 6.87], [1.26, 3.82, 0.8], [4.76, 6.46, 7.61], [10.07, 2.97, 11.23], [9.8, 9.15, 3.81], [9.5, 2.18, 4.9], [3.48, 5.32, 11.37]]}}, "density": {"method": "The volume that VASP's r²SCAN+rVV10 gave after the learned potential's quench.", "known_error": "It was 4% from the measured density (root mean square) in 45 oxide glasses and dense films.", "g_per_cm3": 5.73}, "thermal_conductivity": {"method": "Calculated by the harmonic theory of Allen and Feldman, in r²SCAN+rVV10 without spin, by our plane-wave PAW DFT code. That relaxed the cell's atoms again at its volume, to 0.003 eV/Å, and found its force constants by perturbation theory, at 500 eV and Γ. They were interpolated to 4×4×4 wavevectors, with the long-ranged forces of the Born charges. A mode's diffusivity sums its couplings to the others by the heat flux, and we gave that sum's delta function a Gaussian's standard deviation of 0.94 meV, which is four spacings of the lower half of the modes. The modes have Bose–Einstein statistics, and the structure is frozen at every temperature. Anharmonicity, the long free paths of sound waves, any electrons' heat and a film's interfaces are left out.", "known_error": "It usually reads low, and it failed its check on films. For about 55 bulk oxide glasses at room temperature, it gave a median 0.8 of the measured value, and 0.65 to 1.1 for eight in ten. About a quarter of those were measured as diffusivities, which we multiplied by our own heat capacities. For 19 oxide and nitride films the median was 0.8 too, but that range was 0.5 to 1.6, and it predicted the changes between one laboratory's films no better than assuming none. In–Zn and In–Ga–Zn oxides read 0.45 to 0.75, and no oxide of Hf or Zr could be checked. Other temperatures are nearly unchecked, and the cold values can be much lower still, as Si₃N₄'s was at 100 K.", "cautions": ["Some of these results are doubtful; see the notes after them."], "at_300_k_w_per_m_k": 0.701, "along_x_y_and_z_at_300_k_w_per_m_k": [0.72, 0.694, 0.69], "by_temperature_w_per_m_k": {"100 K": 0.387, "150 K": 0.51, "200 K": 0.597, "250 K": 0.658, "300 K": 0.701, "400 K": 0.754, "500 K": 0.783, "600 K": 0.801}, "notes_on_the_results": {"cautions": ["In this cell, some interpolated modes away from Γ are imaginary, and are left out."]}}, "dielectric_response": {"method": "Perturbation theory in r²SCAN+rVV10 by our DFT code, on a shifted 2×2×2 mesh, with the ions' part from the harmonic modes at Γ. One soft mode can dominate that part in a cell.", "known_error": "These weren't themselves checked against measurements. In 356 oxide cells both constants were a median 2% above those of a method in VASP, whose static constant erred by about 25% against measured oxides. That one was 1.6 to 1.8 times too high for five of nine films with much La or Zr, and only 0.4 to 0.6 of the four highest measured constants, those of Nb₂O₅, SrTa₂O₆, LaLuO₃ and a bismuth borate.", "electronic_dielectric_constant": 4.36, "static_dielectric_constant": 24.9, "mean_born_charges_e": {"La": 4.28, "Nb": 5.51, "O": -2.52}}, "run_times": ["r²SCAN+rVV10 relaxation, perturbation theory with a field and Allen–Feldman sums in our DFT code (98 atoms): 755 s on 16 vCPUs (AMD EPYC)."]}